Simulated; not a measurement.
{"formula": "AlGe", "space_group": "Cm", "property": "electric field gradients and quadrupole couplings", "method": {"name": "r²SCAN", "program": "dft", "known_error": "In our tests on 74 crystals, 83 quadrupole couplings of various elements lay typically 10% from the measured ones, and within 25% four times in five, though small ones can be far off."}, "notes": ["The gradients are for atoms at rest. Vzz is the tensor's principal value of largest size. A coupling is the size of eQVzz/h, for the isotope's tabulated quadrupole moment Q (Stone, IAEA, INDC(NDS)-0833, 2021). A site's number counts its element's sites in the structure's order."], "caution": "Some of these results are doubtful; see the notes after them.", "structure": {"cell": {"a": 7.986, "b": 2.946, "c": 10.445, "beta": 100.4}, "sites": [["Al", "2a", 0, 0, 0], ["Al", "2a", 0.1269, 0, 0.6669], ["Al", "2a", 0.2875, 0, 0.3331], ["Ge", "2a", 0.4274, 0, 0.7854], ["Ge", "2a", 0.5875, 0, 0.452], ["Ge", "2a", 0.7556, 0, 0.1187]], "relaxed_in": "r²SCAN", "starting_structure": "a calculated one from the Alexandria database"}, "values": {"sites": {"Al1": {"Vzz_1e21_V_per_m2": 0.88, "asymmetry": 0.59, "Vzz_axis": "along b", "isotope": "27Al", "quadrupole_coupling_size_MHz": 3.11, "highest_NQR_line_MHz": 0.881}, "Al2": {"Vzz_1e21_V_per_m2": 0.93, "asymmetry": 0.8, "Vzz_axis": "along b", "isotope": "27Al", "quadrupole_coupling_size_MHz": 3.29, "highest_NQR_line_MHz": 0.9}, "Al3": {"Vzz_1e21_V_per_m2": 1.02, "asymmetry": 0.77, "Vzz_axis": "along b", "isotope": "27Al", "quadrupole_coupling_size_MHz": 3.61, "highest_NQR_line_MHz": 0.992}, "Ge1": {"Vzz_1e21_V_per_m2": 13.2, "asymmetry": 0.5, "isotope": "73Ge", "quadrupole_coupling_size_MHz": 62.6, "highest_NQR_line_MHz": 10.2}, "Ge2": {"Vzz_1e21_V_per_m2": 12.5, "asymmetry": 0.65, "isotope": "73Ge", "quadrupole_coupling_size_MHz": 59.1, "highest_NQR_line_MHz": 9.52}, "Ge3": {"Vzz_1e21_V_per_m2": 13.0, "asymmetry": 0.49, "isotope": "73Ge", "quadrupole_coupling_size_MHz": 61.4, "highest_NQR_line_MHz": 10.0}}}, "ground_state": {"method": "r²SCAN", "program": "dft", "energy_above_hull_meV_per_atom": 106, "magnetic_order": "none"}, "notes_on_the_results": {"notes": ["By Löwdin's projections, Al1's p orbital along the axis of Vzz holds 0.60 electrons, and the two across it 0.61 each on average; Al2's p orbital along the axis of Vzz holds 0.60 electrons, and the two across it 0.61 each on average; Al3's p orbital along the axis of Vzz holds 0.60 electrons, and the two across it 0.61 each on average. These counts move charge from anions to cations, so they compare only between sites with like neighbours, and to about 0.03 electron. In our tests an imbalance of under 0.2 electron followed the gradient poorly.", "At Ge1, Ge2 and Ge3, a coarser mesh of k-points may change the gradient by up to a quarter, or by 0.04 × 10²¹ V/m² where it is small."]}, "run_times": {"this_property": ["r²SCAN single point with electric field gradients, 2 runs (6 atoms): 10 s (1,568 k-points) and 51 s (3,600 k-points) on 16 vCPUs.", "r²SCAN single point (6 atoms, 864 k-points): 44 s on 4 vCPUs (Intel Xeon).", "Together these used 19 vCPU-minutes."]}}